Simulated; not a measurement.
{"material": "amorphous SiO₂/largely crystalline HfO₂ with an oxide layer of 75% Zr and 25% Ce", "family": "dipole layers between amorphous silica and largely crystalline hafnia", "design": {"dopant": "Ce", "codopant": "Zr", "share": 75}, "added_cations_1e14_per_cm2": {"Ce": 1.81, "Zr": 5.44}, "method": "Learned potentials made this structure. NEP89 quenched the two films, and PET-MAD relaxed them, and then, with every mass set to 25 u, melted the middle of the stack at 5000 K, held it at 3200 K for 4.5 ps, cooled it to 1400 K in 9 ps and then to 100 K, and relaxed it. r²SCAN at 500 eV (PAW, Γ point, dipole correction) then relaxed it for up to 12 steps, towards 0.12 eV/Å. Atoms tagged 0 stayed where the potentials put them, and those tagged 2 moved as one body. The undoped stacks' and crystalline oxides' values were calculated beforehand in the DFT code, with the same PAW files. A threshold shift is the vacuum step of a blank, which is the same stack with a layer of HfO₂, less this stack's.", "check_against_measurements": "This method missed its check: for six elements, differences between mean shifts were 0.32 V off, where 0.25 was allowed and predicting no change gives 0.44. That supports a large change's direction, and not its size. The other quantities are unchecked. No measured shift was compared for Ce. No measured shift was compared for Zr.", "limits": "There is no silicon channel, gate metal or fixed charge, and the layer was put at the interface by hand. The potentials have no explicit long-range electrostatics. PET-MAD's energies favour large dipoles more than r²SCAN's do, so it probably exaggerates differences between layers. The slab's free faces can set its gap. The melt's height is fixed by an assumed volume for each oxide, which the added thickness mostly repeats.", "note": "This is one small glass. Its step scatters from glass to glass by 0.6 to 1.2 V, depending on the layer, so only the mean of many is a prediction. A state's shares are as the DFT code divides it among the atoms, and another division would give other shares.", "zero_of_the_shifts": "The blank only adds HfO₂ to HfO₂, which should shift nothing, yet its vacuum step lies 0.26 ± 0.05 V from that of the stack with no layer, for an unknown cause. So the zero of these shifts is unsure by about that much, and those from the blank were mostly more negative than the measured ones.", "threshold_shift_of_all_cells_V": {"mean": -0.289, "standard_error": 0.06, "cells": 124, "mean_from_the_stack_with_no_layer": -0.02}, "r2SCAN": {"vacuum_step_hafnia_less_silica_eV": -1.404, "slab_gap_eV": 1.407, "highest_filled_state_shares": {"Si": 0.0, "O": 0.95, "Hf": 0.04, "Zr": 0.0, "Ce": 0.0}, "lowest_empty_state_shares": {"Si": 0.0, "O": 0.03, "Hf": 0.0, "Zr": 0.0, "Ce": 0.96}, "threshold_shift_V": -0.738, "largest_force_left_eV_per_angstrom": 0.115, "dopants": {"Ce": {"effective_coordination_number": 5.34, "oxygen_bond_angstrom": 2.226, "share_of_its_oxygens_on_Si": 0.33, "share_of_its_oxygens_on_Hf": 0.58}, "Zr": {"effective_coordination_number": 4.49, "oxygen_bond_angstrom": 2.037, "share_of_its_oxygens_on_Si": 0.5, "share_of_its_oxygens_on_Hf": 0.46}}, "Si_O_Si_bridges": 40, "oxygens_on_one_Si": 16, "O_O_bonds": 0}, "structure_from_the_learned_potentials": {"cell_angstrom": [10.5, 10.5, 29.0], "elements": "Si Si O O O Si O Si Si O O Si O O Si O O O O O O Si O O Si Si Si Si O O O Si O O O O Si O Si O O O O O Si O O O Si O O Si O Si O O Si O O O Si O Si O O O O O Si O Si O Hf O Hf O O O O O O O O O Hf Hf Hf Hf O O O O O O O Hf Hf Hf O O O O O Hf Hf O O O O Hf O Hf O O O Hf O Hf Hf O Hf O O Hf O O O O Hf Hf Hf O Hf O O O O O Hf O Hf O O O O O O O Zr Ce Zr Ce Zr O Zr O O Zr O O O O O O O Zr O O", "tags": "110100111011100001001011010000100110001000000011011111000101111100111011111111111121212121222112112221222221222212122122121212212121112121111222111111111111111111111111", "positions_angstrom": [[0.472, 5.892, 10.407], [5.611, 7.468, 9.389], [6.332, 1.3, 5.071], [3.809, 5.178, 12.375], [5.314, 8.679, 8.278], [4.929, 1.329, 5.924], [3.705, 1.393, 12.074], [8.297, 4.036, 10.453], [0.846, 10.251, 11.412], [9.841, 3.925, 6.798], [6.996, 4.651, 11.21], [7.11, 8.951, 11.707], [1.671, 3.565, 11.344], [1.359, 10.039, 5.317], [8.41, 9.022, 7.265], [3.289, 8.158, 5.498], [5.456, 6.79, 6.294], [9.753, 4.808, 10.691], [3.045, 9.826, 7.51], [9.927, 9.384, 6.836], [4.368, 6.49, 9.845], [8.284, 3.799, 7.26], [2.643, 1.731, 9.681], [0.668, 9.791, 12.959], [10.483, 0.13, 5.963], [4.272, 4.2, 15.712], [7.74, 1.018, 5.845], [6.879, 6.454, 6.989], [4.402, 2.863, 6.005], [0.426, 1.409, 6.833], [0.618, 1.378, 11.281], [3.821, 6.833, 6.277], [3.861, 0.31, 5.234], [8.528, 8.276, 11.326], [8.543, 1.177, 13.27], [8.003, 7.577, 6.66], [0.567, 2.962, 7.224], [3.082, 6.84, 7.755], [1.299, 2.483, 10.209], [7.867, 2.301, 6.832], [8.279, 9.181, 8.857], [9.19, 0.723, 5.091], [6.716, 6.516, 8.608], [3.444, 5.372, 5.65], [4.472, 10.071, 8.284], [1.948, 3.514, 6.65], [1.664, 4.833, 13.837], [4.548, 0.029, 9.829], [2.856, 9.693, 5.88], [2.681, 0.943, 14.584], [8.328, 2.479, 11.017], [3.257, 5.751, 8.905], [6.041, 8.164, 10.784], [9.131, 1.206, 14.767], [8.104, 3.951, 8.851], [0.556, 2.949, 8.842], [3.469, 4.04, 6.6], [6.928, 8.738, 13.293], [7.447, 10.14, 6.627], [9.044, 4.49, 16.44], [7.538, 1.509, 12.049], [2.371, 9.92, 11.006], [2.415, 5.93, 12.842], [1.259, 6.363, 11.75], [3.98, 4.497, 8.105], [5.157, 0.792, 7.458], [1.754, 5.452, 9.45], [10.413, 9.659, 10.269], [3.356, 0.663, 10.675], [7.414, 4.981, 6.564], [9.349, 8.502, 9.963], [10.185, 7.14, 9.651], [5.732, 9.009, 18.439], [2.283, 0.128, 19.934], [7.548, 1.27, 19.83], [2.468, 2.6, 19.986], [5.686, 8.54, 16.282], [7.155, 5.411, 18.055], [2.935, 3.687, 16.476], [4.319, 3.245, 14.31], [5.775, 7.859, 20.191], [5.893, 0.018, 19.979], [2.327, 9.545, 23.921], [2.25, 5.317, 20.025], [2.324, 2.861, 22.395], [4.573, 0.809, 13.848], [5.824, 8.11, 22.401], [9.326, 9.095, 18.636], [4.075, 6.706, 21.915], [7.592, 2.732, 18.336], [9.326, 9.541, 23.925], [7.574, 9.228, 22.108], [2.324, 1.484, 23.868], [9.214, 5.349, 19.784], [5.845, 2.605, 20.326], [4.077, 0.195, 23.492], [0.537, 6.434, 19.786], [9.435, 3.923, 18.308], [2.325, 6.735, 23.87], [0.575, 9.228, 22.105], [0.578, 6.707, 21.914], [4.116, 10.247, 18.162], [0.575, 3.978, 22.102], [5.825, 2.861, 22.395], [7.576, 0.194, 23.494], [2.323, 4.293, 23.922], [7.573, 6.708, 21.914], [9.35, 2.592, 20.218], [4.074, 1.457, 21.911], [7.575, 5.444, 23.494], [0.577, 1.456, 21.909], [9.325, 2.86, 22.395], [9.302, 7.868, 20.288], [5.826, 4.289, 23.924], [0.395, 10.392, 18.077], [4.075, 5.445, 23.496], [7.576, 1.456, 21.911], [4.016, 6.397, 19.837], [0.576, 5.444, 23.493], [9.326, 6.731, 23.868], [0.542, 1.261, 19.702], [4.075, 3.979, 22.107], [8.079, 7.254, 15.564], [9.325, 8.11, 22.399], [2.293, 7.807, 20.235], [4.078, 9.231, 22.104], [9.325, 1.48, 23.864], [4.377, 5.818, 15.505], [2.326, 8.111, 22.398], [4.153, 1.14, 19.737], [0.576, 0.195, 23.491], [0.213, 1.614, 14.687], [2.218, 3.937, 18.39], [8.26, 2.064, 15.776], [5.824, 9.539, 23.929], [9.265, 10.11, 15.271], [9.326, 4.291, 23.922], [9.218, 0.074, 19.97], [5.826, 3.961, 18.725], [4.079, 7.645, 18.217], [7.504, 6.548, 19.787], [5.826, 1.479, 23.862], [7.576, 3.979, 22.105], [5.822, 6.73, 23.87], [2.758, 7.228, 13.716], [5.777, 3.809, 16.431], [7.611, 8.047, 18.344], [6.106, 0.552, 15.157], [7.325, 8.989, 15.183], [2.263, 9.09, 18.347], [7.447, 5.404, 15.936], [1.916, 2.884, 13.394], [6.541, 1.676, 16.731], [4.081, 4.862, 18.443], [5.647, 4.279, 12.689], [6.748, 4.962, 14.075], [7.309, 0.083, 17.837], [3.872, 7.87, 15.215], [2.227, 8.91, 15.953], [0.358, 7.809, 18.29], [7.099, 0.064, 11.42], [0.632, 5.135, 18.154], [4.919, 2.126, 18.094], [5.844, 5.349, 20.22], [0.52, 2.615, 18.197], [1.097, 10.205, 14.817], [4.338, 9.398, 13.968], [6.178, 2.194, 12.658]]}, "structure_after_r2SCAN": {"cell_angstrom": [10.5, 10.5, 29.0], "elements": "Si Si O O O Si O Si Si O O Si O O Si O O O O O O Si O O Si Si Si Si O O O Si O O O O Si O Si O O O O O Si O O O Si O O Si O Si O O Si O O O Si O Si O O O O O Si O Si O Hf O Hf O O O O O O O O O Hf Hf Hf Hf O O O O O O O Hf Hf Hf O O O O O Hf Hf O O O O Hf O Hf O O O Hf O Hf Hf O Hf O O Hf O O O O Hf Hf Hf O Hf O O O O O Hf O Hf O O O O O O O Zr Ce Zr Ce Zr O Zr O O Zr O O O O O O O Zr O O", "tags": "110100111011100001001011010000100110001000000011011111000101111100111011111111111121212121222112112221222221222212122122121212212121112121111222111111111111111111111111", "positions_angstrom": [[0.477, 5.973, 10.35], [5.618, 7.476, 9.38], [6.332, 1.3, 5.071], [3.775, 5.338, 12.272], [5.314, 8.679, 8.278], [4.929, 1.329, 5.924], [3.719, 1.598, 11.989], [8.322, 4.123, 10.43], [0.825, 10.342, 11.436], [9.841, 3.925, 6.798], [7.008, 4.776, 11.114], [7.093, 9.076, 11.624], [1.637, 3.651, 11.32], [1.359, 10.039, 5.317], [8.41, 9.022, 7.265], [3.289, 8.158, 5.498], [5.456, 6.79, 6.294], [9.763, 4.9, 10.665], [3.045, 9.826, 7.51], [9.927, 9.384, 6.836], [4.378, 6.495, 9.837], [8.284, 3.799, 7.26], [2.626, 1.787, 9.659], [0.597, 9.938, 12.993], [10.483, 0.13, 5.963], [4.293, 4.543, 15.549], [7.74, 1.018, 5.845], [6.879, 6.454, 6.989], [4.402, 2.863, 6.005], [0.426, 1.409, 6.833], [0.581, 1.453, 11.259], [3.821, 6.833, 6.277], [3.861, 0.31, 5.234], [8.517, 8.363, 11.324], [8.439, 1.16, 13.234], [8.003, 7.577, 6.66], [0.567, 2.962, 7.224], [3.082, 6.84, 7.755], [1.289, 2.528, 10.208], [7.867, 2.301, 6.832], [8.279, 9.181, 8.857], [9.19, 0.723, 5.091], [6.716, 6.516, 8.608], [3.444, 5.372, 5.65], [4.472, 10.071, 8.284], [1.948, 3.514, 6.65], [1.68, 5.132, 13.793], [4.512, 0.045, 9.825], [2.856, 9.693, 5.88], [2.634, 1.242, 14.503], [8.381, 2.599, 11.054], [3.266, 5.757, 8.901], [6.038, 8.208, 10.758], [9.104, 1.484, 14.669], [8.104, 3.951, 8.851], [0.556, 2.949, 8.842], [3.469, 4.04, 6.6], [6.85, 8.967, 13.208], [7.447, 10.14, 6.627], [9.075, 4.861, 16.211], [7.51, 1.599, 11.976], [2.37, 10.035, 11.094], [2.442, 6.175, 12.744], [1.26, 6.531, 11.659], [3.98, 4.497, 8.105], [5.157, 0.792, 7.458], [1.75, 5.478, 9.42], [10.437, 9.687, 10.288], [3.354, 0.747, 10.665], [7.414, 4.981, 6.564], [9.356, 8.551, 9.964], [10.166, 7.195, 9.592], [5.735, 9.453, 18.227], [2.291, 0.597, 19.712], [7.557, 1.714, 19.613], [2.47, 3.068, 19.784], [5.696, 8.876, 16.109], [7.203, 5.836, 17.836], [2.936, 4.064, 16.295], [4.339, 3.494, 14.215], [5.783, 8.318, 19.956], [5.896, 0.472, 19.782], [2.329, 10.012, 23.686], [2.251, 5.782, 19.802], [2.327, 3.328, 22.161], [4.55, 1.091, 13.769], [5.826, 8.577, 22.166], [9.341, 9.568, 18.366], [4.077, 7.173, 21.68], [7.593, 3.166, 18.119], [9.328, 10.008, 23.691], [7.577, 9.695, 21.874], [2.326, 1.952, 23.633], [9.22, 5.816, 19.58], [5.854, 3.061, 20.099], [4.079, 0.662, 23.258], [0.532, 6.903, 19.556], [9.436, 4.378, 18.114], [2.328, 7.202, 23.636], [0.577, 9.695, 21.87], [0.58, 7.174, 21.679], [4.138, 10.694, 17.941], [0.577, 4.445, 21.868], [5.827, 3.329, 22.161], [7.578, 0.661, 23.259], [2.325, 4.76, 23.687], [7.576, 7.175, 21.68], [9.353, 3.056, 19.982], [4.076, 1.924, 21.677], [7.578, 5.912, 23.259], [0.58, 1.923, 21.675], [9.328, 3.328, 22.16], [9.305, 8.349, 20.041], [5.829, 4.756, 23.69], [0.44, 10.855, 17.808], [4.077, 5.912, 23.261], [7.579, 1.924, 21.676], [4.024, 6.844, 19.615], [0.578, 5.911, 23.258], [9.328, 7.199, 23.633], [0.554, 1.714, 19.472], [4.078, 4.446, 21.872], [8.114, 7.604, 15.374], [9.328, 8.578, 22.165], [2.298, 8.264, 20.009], [4.081, 9.698, 21.869], [9.328, 1.948, 23.629], [4.415, 6.146, 15.299], [2.329, 8.578, 22.163], [4.167, 1.587, 19.524], [0.578, 0.662, 23.257], [0.162, 1.929, 14.493], [2.214, 4.393, 18.2], [8.228, 2.456, 15.555], [5.827, 10.006, 23.695], [9.29, 10.446, 15.329], [9.328, 4.758, 23.688], [9.25, 0.536, 19.715], [5.839, 4.418, 18.52], [4.078, 8.082, 17.992], [7.526, 7.014, 19.55], [5.829, 1.946, 23.628], [7.578, 4.446, 21.871], [5.825, 7.197, 23.636], [2.816, 7.519, 13.522], [5.802, 4.21, 16.258], [7.628, 8.503, 18.093], [6.077, 0.861, 15.071], [7.332, 9.333, 15.05], [2.281, 9.53, 18.155], [7.479, 5.76, 15.711], [1.91, 3.172, 13.396], [6.518, 2.092, 16.55], [4.088, 5.309, 18.232], [5.641, 4.45, 12.546], [6.736, 5.209, 13.892], [7.308, 0.532, 17.666], [3.885, 8.173, 15.056], [2.241, 9.194, 15.808], [0.358, 8.272, 18.056], [7.107, 0.182, 11.265], [0.629, 5.592, 17.943], [4.906, 2.577, 17.889], [5.866, 5.817, 19.996], [0.526, 3.074, 17.984], [1.047, 10.489, 14.802], [4.327, 9.697, 13.825], [6.169, 2.337, 12.561]]}, "run_times": ["melt and quench of 2 cells with the learned potential PET-MAD, 64 runs (168 atoms): 2,177 to 7,781 s each on 4 vCPUs (AMD EPYC, Intel Xeon).", "r²SCAN relaxation, 128 runs (168 atoms): 385 to 3,536 s each on 16 vCPUs (AMD EPYC, Intel Xeon).", "HSE06 single point, 4 runs (168 atoms): 550 to 2,776 s each on 16 vCPUs (AMD EPYC, Intel Xeon)."]}